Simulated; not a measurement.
{"formula": "NaUO3", "space_group": "Pnma", "property": "dielectric response", "method": {"name": "r²SCAN+U (U = 1 eV on uranium) finite displacements for the vibrations and the Born charges, by forces and Berry phases, and HSE06 perturbation theory for the electronic permittivity, at 0 K, in its magnetic order", "program": "dft", "known_error": "In our tests of this method on magnetic insulators in which HSE06 gave a value, most of them with a U, the electronic permittivity was typically 5% from the measured one (12 crystals, whose mean errors reached 10%), and the static one typically 7% (15, many measured at room temperature, whose mean errors reached 21%)."}, "notes": ["Perturbation theory here doesn't take r²SCAN with spin, so the electronic permittivity is HSE06's, on the same structure.", "The indices and the reflectance, at normal incidence, hold well below the gap and above the vibrations, and the polarisability is by Clausius and Mossotti's relation. A single permittivity is a mean over directions, and the single index and the reflectance follow from the mean electronic permittivity. The principal indices are listed lowest first, and the birefringence is their spread.", "Tensors have x along a and y in the plane of a and b, and a Born tensor is that of the atom at its site's listed position, with a row for each direction of the field. An element's sites are numbered in the structure's order.", "The listed frequencies are harmonic, at Γ and transverse, with each degenerate set given once. Stability away from Γ wasn't calculated.", "The values leave out spin–orbit coupling.", "The remaining notes are on the crystal's structure and ground state.", "The ground state's moments on uranium are the spins alone, without the orbital moments that spin–orbit coupling brings. The real moments on uranium, and their order, may be quite different, or they may vanish.", "In our tests on UO₂, CeO₂ and CeF₃, the gap in r²SCAN+U was about 1 to 3 eV too narrow (against the measured gaps in Chen and Kaltsoyannis, J. Phys. Chem. C 126, 11426, 2022; Lukens et al., Chemical Science, 2023; and Itoh et al., Journal of Luminescence, 2009).", "With spin–orbit coupling a gap in r²SCAN+U is usually too narrow, so it needn't be nearer the real one than the gap without.", "r²SCAN+U can choose the wrong magnetic order, or give one to a crystal that really has none."], "values": {"static_permittivity": 17.3, "electronic_permittivity": 4.15, "ionic_permittivity": 13.2, "refractive_index": 2.04, "principal_refractive_indices": [2.03, 2.035, 2.044], "birefringence": 0.014, "reflectance_below_the_gap": 0.116, "electronic_polarisability_Å3_per_formula_unit": 8.63, "static_permittivity_tensor": [[17.2, 0, 0], [0, 19.1, 0], [0, 0, 15.6]], "electronic_permittivity_tensor": [[4.18, 0, 0], [0, 4.14, 0], [0, 0, 4.12]], "born_charges_e": [{"site": "Na", "mean": 1.11, "tensor": [[1.11, 0, 0.09], [0, 1.12, 0], [0.04, 0, 1.11]]}, {"site": "U", "mean": 6.42, "tensor": [[6.49, -0.07, -0.7], [-0.37, 6.39, -0.84], [0.68, 0.91, 6.38]]}, {"site": "O1", "mean": -2.5, "tensor": [[-1.01, 0, 0], [0, -5.35, 0], [0.11, 0, -1.15]]}, {"site": "O2", "mean": -2.51, "tensor": [[-3.3, 0.06, 2.16], [0.05, -1.08, 0.06], [2.14, 0.04, -3.17]]}], "infrared_active_frequencies_cm-1": [61, 111, 113, 131, 139, 159, 160, 178, 180, 194, 206, 227, 232, 236, 256, 296, 329, 329, 349, 358, 398, 430, 435, 439, 448], "permittivity_that_each_adds": [0.49, 0.17, 0.42, 0.94, 0.25, 0.14, 0.05, 0.63, 0.38, 0.32, 0.18, 0.34, 0.04, 0.24, 1.02, 0.01, 0.66, 0.62, 0.25, 0.0, 0.03, 0.25, 2.24, 1.73, 1.76], "other_optical_frequencies_cm-1": [71, 94, 111, 132, 143, 144, 147, 150, 154, 179, 180, 184, 201, 208, 216, 243, 255, 273, 282, 285, 297, 298, 320, 341, 371, 379, 395, 429, 442, 710, 754, 785], "highest_polar_longitudinal_frequency_cm-1": 738}, "structure": {"cell": {"a": 5.914, "b": 8.281, "c": 5.765}, "sites": [["Na", "4c", 0.0353, 0.25, 0.4933], ["U", "4a", 0, 0, 0], ["O", "4c", 0.4641, 0.25, 0.5998], ["O", "8d", 0.1986, 0.5522, 0.6958]], "relaxed_in": "r²SCAN+U (U = 1 eV on uranium)", "starting_structure": "a measured one from the Crystallography Open Database"}, "ground_state": {"method": "r²SCAN+U", "program": "dft", "energy_above_hull_meV_per_atom": 0, "magnetic_order": "antiferromagnetic"}, "notes_on_the_results": {"notes": ["Of the 13.2 that the ions add to the mean permittivity, 2.24 comes from the vibration at 435 cm⁻¹ (kinetic energy 96% O), 1.76 from that at 448 cm⁻¹ (97% O) and 1.73 from that at 439 cm⁻¹ (97% O). The lowest vibration that adds 0.1 or more is at 61 cm⁻¹ (77% U and 19% O), and adds 0.49. The polar vibrations' mean frequency, weighted by what each adds and taken over inverse squares, is 189 cm⁻¹.", "The lowest optical vibration's kinetic energy is 77% U and 19% O, and the highest one's 100% O.", "The structure's symmetry forbids piezoelectricity.", "For comparison, the crystal was relaxed again and calculated wholly in PBEsol, with a U of 4 eV on uranium. Its volume there is 0.3% larger. Its gap on the k-mesh is then 3.41 eV. That gives a mean electronic permittivity of 4.58 and a static one of 18.0, with the lowest vibration at 60 cm⁻¹. That relaxation, and any run in PBEsol with phonons or Berry phases, count in this record's times, but not in its values."]}, "run_times": {"this_property": ["r²SCAN+U finite-difference Γ-point phonons with their ground state (20 atoms, 72 k-points, spin-polarised): 34 min on 16 vCPUs (AMD EPYC).", "r²SCAN+U single point with Berry-phase polarisation, 18 runs (20 atoms, 100 k-points, spin-polarised): 63 s to 2.4 min each on 16 vCPUs (AMD EPYC), summing to 34 min.", "HSE06 single point (20 atoms, 3×3×3 k-mesh, spin-polarised): 5.7 min on 16 vCPUs (AMD EPYC).", "HSE06 DFPT permittivity and Born charges with their ground state (20 atoms, 3×3×3 k-mesh, spin-polarised): 15 min on 32 vCPUs (AMD EPYC).", "PBEsol+U single point, 4 runs (20 atoms, spin-polarised): from 22 s (24 k-points, light settings) to 42 s (36 k-points) on 4 vCPUs (AMD EPYC), summing to 2.0 min.", "PBEsol+U single point (20 atoms, 150 k-points, spin-polarised): 38 s on 16 vCPUs (AMD EPYC).", "PBEsol+U search for the lowest filling of the orbitals, 2 runs (20 atoms, 8 k-points, spin-polarised, light settings): 12 to 19 s each on 4 vCPUs (AMD EPYC).", "PBEsol+U relaxation (20 atoms, 36 k-points, spin-polarised, 6 steps): 63 s on 16 vCPUs (AMD EPYC).", "PBEsol+U single point with band energies, 2 runs (20 atoms, 150 k-points, spin-polarised): 50 s (bands at 14 k-points) and 76 s (bands at 96 k-points) on 16 vCPUs (Intel Xeon).", "PBEsol+U DFPT Γ-point phonons, permittivity and Born charges with their ground state (20 atoms, 36 k-points, spin-polarised): 11 min on 16 vCPUs (AMD EPYC).", "Together these used 32 vCPU-hours."]}}